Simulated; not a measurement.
{"material": "amorphous Al₇₈Y₂₂ oxide", "family": "amorphous high-κ oxides", "design": {"base": "Al", "second": "Y", "second_percent": 22, "third": null, "third_percent": 0, "fourth": null, "fourth_percent": 0, "nitrogen": 0}, "nominal_atomic_percent": {"Al": 31.2, "O": 60.0, "Y": 8.8}, "method": "One cell of this glass, which learned potentials quenched from the melt and DFT then relaxed. One cell's values scatter about the glass's. Springs kept the hot anions from pairing. So fast a quench leaves more disorder than a real glass has, and the composition may really crystallise or unmix. VASP then calculated the cells in r²SCAN+rVV10 at one k-point, without spin. A cell counts as relaxed if no force is over 0.15 eV/Å. A learned potential proposes how the ions follow a strain or a field, and directions in which it slides are pinned. That can leave one cell's modulus a fifth too high. The moduli are Voigt's averages, an upper bound. Neighbours are counted within 1.32 times the cation's usual distance to its three nearest anions, and their means are over the cations. The mean bond length averages each kind of bond's median. The formation energy is from the elements' crystals and molecules, whose runs had their own cutoff and k-meshes, with no correction. The electrons' responses are plain r²SCAN's. The spectrum is of independent electrons on a finer mesh, with the empty bands raised by HSE06's shift. Tauc's line is fitted where α is 30,000 to 200,000 per cm, and no gap is given where it ends well below the cells' lowest transitions. The index is at 633 nm, from ε∞ in a finite field, with that spectrum's dispersion.", "check_against_measurements": {"summary": "Against measurements on dense films and bulk glasses of oxides and oxynitrides, this method's mean error, and its root-mean-square error in a change, were: density 1% low and 5% (45 cases); Young's modulus 18% low and 21% (29 cases); index 1% high and 3% (34 cases); dielectric constant κ 3% low and 37% (76 cases); Tauc gap 13% low and 23% (31 cases, and 1 with no value). Over amorphous materials of all sorts, they were 1% high and 2% for 50 bond lengths, and 1% high and 13% for 53 coordination numbers. No formation energy or thermal conductivity was compared.", "properties": {"density": {"bar": "met", "least_change_taken_as_resolved": "12%"}, "Young's modulus": {"bar": "missed, with an error in a change of 21% (23% among films), against a bar of 11% and 64% for predicting no change", "least_change_taken_as_resolved": "26%"}, "refractive index": {"bar": "missed, with an error in a change of 4.1% among films, against a bar of 3.5% and 19% for predicting no change", "least_change_taken_as_resolved": "7%"}, "dielectric constant κ": {"bar": "missed, with an error in a change of 37% (45% among films), against a bar of 15% and 90% for predicting no change", "least_change_taken_as_resolved": "57%"}, "Tauc gap": {"bar": "missed, with an error in a change of 23%, against a bar of 9% and 39% for predicting no change", "least_change_taken_as_resolved": "26%"}, "mean bond length": {"bar": "missed, with an error in a change of 2.7% among films, against a bar of 2% and 22% for predicting no change", "least_change_taken_as_resolved": "4%"}, "mean coordination number": {"bar": "missed, with an error in a change of 13% (15% among films), against a bar of 10% and 69% for predicting no change", "least_change_taken_as_resolved": "17%"}}}, "atoms_in_the_cell": {"Al": 31, "O": 60, "Y": 9}, "density_g_per_cm3": 3.47, "youngs_modulus_gpa": 129.996, "mean_coordination": 4.8, "mean_bond_length_angstrom": 1.953, "formation_energy_ev_per_atom": -3.361, "static_dielectric_constant": 8.596, "refractive_index": 1.713, "tauc_gap_ev": 5.679, "bulk_modulus_gpa": 103.85, "shear_modulus_gpa": 50.333, "electronic_dielectric_constant": 2.881, "hse06_gap_between_levels_at_gamma_ev": 4.882, "failures": [], "structure_from_the_learned_potential": {"cubic_cell_side_angstrom": 10.769, "positions_angstrom": {"Al": [[8.178, 9.914, 4.209], [5.495, 10.429, 7.409], [2.382, 9.951, 0.634], [2.461, 2.608, 0.387], [10.606, 8.682, 2.025], [10.097, 1.544, 4.939], [2.532, 9.638, 8.462], [3.089, 8.574, 2.708], [5.145, 3.413, 0.691], [7.308, 2.265, 4.648], [4.034, 0.003, 4.852], [2.248, 8.403, 5.562], [7.298, 5.334, 10.616], [8.35, 8.903, 7.41], [8.851, 10.388, 0.915], [4.349, 0.85, 9.816], [6.403, 7.344, 8.553], [10.741, 6.419, 4.32], [6.77, 9.645, 10.033], [3.994, 4.137, 9.101], [4.472, 2.725, 3.303], [7.698, 2.914, 1.869], [1.533, 5.084, 9.232], [4.902, 2.359, 6.574], [3.58, 6.758, 7.175], [10.438, 2.009, 1.698], [1.777, 0.97, 6.562], [7.991, 5.073, 4.598], [6.528, 4.665, 7.517], [10.637, 9.439, 5.929], [2.993, 5.652, 3.894]], "O": [[2.847, 0.826, 0.079], [4.703, 2.568, 9.863], [2.333, 3.512, 9.559], [1.668, 0.388, 8.191], [6.684, 9.022, 3.44], [4.864, 3.889, 7.508], [1.502, 10.129, 5.824], [9.231, 9.589, 2.7], [5.191, 9.889, 5.817], [8.719, 2.408, 5.664], [5.891, 1.341, 7.642], [10.628, 1.746, 3.362], [7.352, 0.685, 3.933], [3.886, 4.216, 3.99], [3.919, 9.252, 1.308], [6.436, 6.286, 1.05], [8.394, 10.527, 9.803], [7.971, 1.194, 1.303], [0.104, 5.282, 8.27], [7.748, 3.579, 8.047], [7.703, 3.634, 3.574], [3.268, 9.197, 4.306], [6.936, 5.362, 5.994], [9.687, 2.009, 8.845], [6.974, 3.635, 0.243], [0.521, 7.906, 5.202], [2.63, 8.284, 7.334], [5.686, 8.184, 9.9], [8.057, 8.724, 5.691], [3.643, 3.026, 1.59], [5.276, 7.185, 7.203], [9.896, 8.684, 0.405], [10.49, 0.494, 0.749], [1.522, 9.175, 2.056], [10.182, 7.076, 2.706], [3.069, 5.66, 8.439], [5.619, 2.516, 5.018], [7.417, 6.458, 3.733], [4.22, 0.897, 3.389], [8.924, 5.938, 0.188], [4.136, 10.35, 8.577], [4.466, 4.898, 10.652], [1.793, 9.172, 9.962], [8.196, 7.469, 8.399], [6.483, 5.635, 9.035], [9.661, 5.312, 5.099], [6.814, 9.518, 8.092], [5.903, 2.546, 2.149], [9.638, 10.595, 5.141], [3.113, 6.709, 5.433], [0.97, 3.024, 1.078], [7.293, 9.363, 0.932], [5.842, 0.329, 10.494], [1.276, 5.527, 3.555], [3.468, 1.289, 6.101], [1.077, 6.009, 10.655], [9.342, 3.42, 1.51], [0.502, 2.054, 6.188], [10.071, 9.29, 7.616], [3.562, 6.897, 2.678]], "Y": [[7.938, 7.55, 1.999], [7.55, 1.915, 9.44], [9.799, 3.545, 7.28], [10.108, 7.101, 9.576], [4.519, 6.95, 0.56], [6.047, 0.1, 2.142], [6.202, 7.615, 5.086], [10.548, 0.155, 9.335], [0.053, 5.017, 1.555]]}}, "structure_relaxed_by_dft": {"cubic_cell_side_angstrom": 10.751, "positions_angstrom": {"Al": [[8.169, 9.903, 4.208], [5.489, 10.411, 7.392], [2.357, 9.93, 0.636], [2.45, 2.599, 0.382], [10.584, 8.664, 2.047], [10.078, 1.557, 4.936], [2.524, 9.63, 8.44], [3.089, 8.546, 2.699], [5.137, 3.401, 0.69], [7.296, 2.26, 4.638], [4.024, 10.743, 4.837], [2.243, 8.387, 5.551], [7.285, 5.328, 10.594], [8.344, 8.893, 7.404], [8.854, 10.36, 0.909], [4.339, 0.843, 9.803], [6.388, 7.344, 8.531], [10.716, 6.397, 4.328], [6.763, 9.627, 10.015], [3.992, 4.127, 9.086], [4.453, 2.707, 3.294], [7.681, 2.908, 1.864], [1.536, 5.081, 9.223], [4.899, 2.355, 6.554], [3.573, 6.744, 7.157], [10.409, 2.013, 1.685], [1.778, 0.981, 6.535], [7.973, 5.062, 4.601], [6.515, 4.658, 7.516], [10.618, 9.42, 5.916], [2.981, 5.627, 3.894]], "O": [[2.834, 0.82, 0.076], [4.692, 2.557, 9.843], [2.327, 3.504, 9.539], [1.674, 0.404, 8.165], [6.674, 9.011, 3.433], [4.855, 3.878, 7.497], [1.502, 10.114, 5.811], [9.217, 9.584, 2.706], [5.189, 9.869, 5.8], [8.695, 2.406, 5.666], [5.899, 1.338, 7.615], [10.582, 1.746, 3.349], [7.352, 0.691, 3.913], [3.852, 4.178, 4.003], [3.905, 9.236, 1.298], [6.42, 6.263, 1.061], [8.394, 10.496, 9.774], [7.976, 1.196, 1.28], [0.101, 5.288, 8.269], [7.744, 3.592, 8.068], [7.695, 3.629, 3.565], [3.264, 9.167, 4.298], [6.914, 5.343, 5.989], [9.686, 2.021, 8.837], [6.955, 3.635, 0.248], [0.517, 7.889, 5.196], [2.632, 8.273, 7.318], [5.679, 8.171, 9.893], [8.05, 8.717, 5.683], [3.633, 3.01, 1.586], [5.264, 7.182, 7.183], [9.877, 8.666, 0.427], [10.493, 0.49, 0.744], [1.517, 9.138, 2.058], [10.154, 7.058, 2.719], [3.068, 5.653, 8.426], [5.614, 2.514, 5.001], [7.415, 6.448, 3.731], [4.215, 0.882, 3.374], [8.909, 5.942, 0.18], [4.133, 10.331, 8.561], [4.453, 4.883, 10.64], [1.77, 9.16, 9.934], [8.183, 7.456, 8.388], [6.458, 5.637, 9.022], [9.64, 5.296, 5.123], [6.8, 9.492, 8.083], [5.894, 2.534, 2.146], [9.624, 10.592, 5.145], [3.094, 6.685, 5.425], [0.961, 3.027, 1.069], [7.291, 9.347, 0.926], [5.839, 0.33, 10.473], [1.266, 5.509, 3.551], [3.471, 1.286, 6.084], [1.089, 6.01, 10.645], [9.318, 3.427, 1.492], [0.516, 2.082, 6.159], [10.065, 9.27, 7.608], [3.554, 6.865, 2.673]], "Y": [[7.928, 7.529, 1.986], [7.55, 1.911, 9.439], [9.787, 3.564, 7.271], [10.105, 7.11, 9.551], [4.509, 6.928, 0.556], [6.043, 0.096, 2.134], [6.182, 7.609, 5.06], [10.544, 0.168, 9.31], [0.048, 5.022, 1.545]]}}, "run_times": ["melt and quench on the learned potential PET-MAD-S 1.6, 5 runs (100 atoms): 2,880 to 4,366 s each on 4 vCPUs (AMD EPYC, Intel Xeon).", "r²SCAN+rVV10 relaxation in VASP, 6 runs (100 atoms): 228 to 473 s each on 16 vCPUs (AMD EPYC, Intel Xeon).", "r²SCAN response to a field in VASP, 4 runs (100 atoms): 593 to 1,290 s each on 16 vCPUs (AMD EPYC, Intel Xeon).", "r²SCAN+rVV10 force constants in VASP, 4 runs (100 atoms): 442 to 601 s each on 16 vCPUs (AMD EPYC, Intel Xeon).", "r²SCAN+rVV10 elastic constants in VASP, 6 runs (100 atoms): 606 to 887 s each on 16 vCPUs (AMD EPYC, Intel Xeon).", "HSE06 levels in VASP, 4 runs (100 atoms): 138 to 214 s each on 16 vCPUs (AMD EPYC, Intel Xeon).", "r²SCAN optical spectrum in VASP, 4 runs (100 atoms): 358 to 426 s each on 16 vCPUs (AMD EPYC).", "melt and quench on the learned potential PET-MAD-S 1.6 (with VASP's single points, to correct its pressure) (100 atoms): 5,497 s on 4 vCPUs (AMD EPYC)."]}